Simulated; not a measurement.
{"formula": "MgSiO3", "space_group": "C2/c", "property": "band gap under pressure", "method": {"name": "r²SCAN, from cells of slightly less and more volume with the shape and atoms relaxed, at 0 K", "program": "dft", "known_error": "In our tests of r²SCAN on nine mostly stiff crystals without moments, the gap's dE/d ln V was on average 1.0 eV from the measured one and its dE/dP 7 meV per GPa, though a soft crystal's error per GPa can be many times that."}, "notes": ["The remaining notes are on the crystal's structure and ground state.", "The gap in r²SCAN is typically 20 to 30% too narrow, by our tests."], "structure": {"cell": {"a": 10.063, "b": 8.719, "c": 5.309, "beta": 112.49}, "sites": [["Mg", "4e", 0, 0.0977, 0.25], ["Mg", "4e", 0, 0.7378, 0.25], ["Si", "8f", 0.2081, 0.4097, 0.2038], ["O", "8f", 0.1183, 0.0931, 0.6648], ["O", "8f", 0.1223, 0.2521, 0.1579], ["O", "8f", 0.1513, 0.4709, 0.8826]], "relaxed_in": "r²SCAN", "starting_structure": "a calculated one from the Materials Project"}, "values": {"gap_slope_with_pressure_meV_per_GPa": 41.2, "gap_slope_with_log_volume_eV": -4.85, "least_direct_gap_slope_with_log_volume_eV": -5.16, "hydrostatic_bulk_modulus_GPa": 118}, "measured": ["Measured: bulk modulus 104 GPa (clinoenstatite HP-C2/c, high-pressure phase).", "Measured: bulk modulus 106.9 GPa (high-pressure clinoenstatite, 300 K, isothermal, uncertainty 26 GPa)."], "ground_state": {"method": "r²SCAN", "program": "dft", "energy_above_hull_meV_per_atom": 7, "band_gap_eV": 5.49, "magnetic_order": "none"}, "notes_on_the_results": {"notes": ["With 2% less and more volume (steps of 0.02 in ln V), and the shape and atoms relaxed, the pressure changes by +2.50 and −2.20 GPa, which is a bulk modulus of 118 GPa. Each 1% of volume changes a by 0.31%, b by 0.45% and c by 0.30%, and the angles too.", "The r²SCAN gap changes by +100 meV when squeezed and by −94 meV when stretched, so dE/d ln V is −4.85 eV and dE/dP is 41.2 meV per GPa.", "The least direct gap changes by +105 meV when squeezed and by −101 meV when stretched, so its dE/d ln V is −5.16 eV and its dE/dP is 43.9 meV per GPa.", "The remaining notes are on the crystal's structure and ground state.", "The crystal lies 7 meV per atom above another structure of this formula, a measured one (COD 1548551) in space group P2_1/c."]}, "run_times": {"this_property": ["r²SCAN relaxation in a fixed cell, 7 runs (20 atoms, 175 k-points): from 19 s (5 steps) to 84 s (8 steps) on 16 vCPUs (AMD EPYC), summing to 5.9 min.", "r²SCAN single point with band energies, 3 runs (20 atoms, bands at 51 k-points): from 7 s (48 k-points) to 8 s (45 k-points) on 16 vCPUs (AMD EPYC), summing to 22 s.", "Together these used 1.7 vCPU-hours."]}}